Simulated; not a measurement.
{"formula": "C14H14CdCl2N2O", "space_group": "P-1", "property": "band gap", "method": {"name": "HSE06, without phonons or spin–orbit coupling, but for the values that name the coupling", "program": "dft", "known_error": ""}, "notes": ["Coordinates of k are in the reciprocal axes of the conventional cell."], "values": {"band_gap_eV": 2.73, "gap_type": "indirect", "valence_top_at": "zone-boundary point k = (0, 0.5, −0.5)", "conduction_bottom_at": "zone-boundary point k = (0.5, 0, 0)", "least_direct_gap_eV": 2.77, "least_direct_gap_at": "Γ", "band_gap_with_spin_orbit_eV": 2.73}, "structure": {"cell": {"a": 7.677, "b": 9.196, "c": 10.518, "alpha": 94.27, "beta": 92.35, "gamma": 96.35}, "sites": [["N", "2i", 0.2312, 0.394, 0.1818], ["N", "2i", 0.2524, 0.5509, 0.972], ["H", "2i", 0.0471, 0.2314, 0.4852], ["H", "2i", 0.0859, 0.4097, 0.5654], ["H", "2i", 0.1512, 0.9767, 0.8071], ["H", "2i", 0.1521, 0.8109, 0.9809], ["H", "2i", 0.2373, 0.8694, 0.4709], ["H", "2i", 0.1522, 0.0027, 0.5769], ["H", "2i", 0.2456, 0.1147, 0.3692], ["H", "2i", 0.2645, 0.3035, 0.543], ["H", "2i", 0.3367, 0.3655, 0.8759], ["H", "2i", 0.3434, -0.0027, 0.1712], ["H", "2i", 0.3649, 0.1393, 0.9741], ["H", "2i", 0.3511, 0.6532, 0.5566], ["H", "2i", 0.3564, 0.4876, 0.7287], ["H", "2i", 0.3793, 0.9993, 0.5692], ["Cd", "2i", 0.207, 0.6341, 0.1804], ["C", "2i", 0.1401, 0.33, 0.5017], ["C", "2i", 0.1976, 0.8701, 0.7906], ["C", "2i", 0.1989, 0.7772, 0.8883], ["C", "2i", 0.2177, 0.3198, 0.2851], ["C", "2i", 0.2525, 0.8275, 0.6698], ["C", "2i", 0.2539, 0.9292, 0.565], ["C", "2i", 0.2563, 0.1743, 0.2846], ["C", "2i", 0.2558, 0.6384, 0.8682], ["C", "2i", 0.2827, 0.3304, 0.0725], ["C", "2i", 0.2934, 0.4184, 0.9631], ["C", "2i", 0.3103, 0.109, 0.1724], ["C", "2i", 0.3236, 0.1868, 0.0638], ["C", "2i", 0.3086, 0.6881, 0.6502], ["C", "2i", 0.3111, 0.5944, 0.7473], ["O", "2i", 0.1661, 0.3994, 0.3848], ["Cl", "2i", 0.0235, 0.2177, 0.7746], ["Cl", "2i", 0.4803, 0.7647, 0.2781]], "relaxed_in": "r²SCAN+rVV10", "starting_structure": "a measured one from the Crystallography Open Database"}, "ground_state": {"method": "r²SCAN+rVV10", "program": "dft", "energy_above_hull_meV_per_atom": 198, "band_gap_eV": 2.09, "magnetic_order": "none"}, "notes_on_the_results": {"notes": ["Spin–orbit coupling doesn't change the gap in r²SCAN on this structure, and so is taken not to change HSE06's.", "The remaining notes are on the crystal's structure and ground state.", "Its volume ends 7% smaller than in the measured structure from which it began. The calculation leaves out thermal and zero-point expansion."]}, "run_times": {"this_property": ["HSE06 single point with band energies (68 atoms, 12 k-points, bands at 6 k-points): 49 s on 32 vCPUs (Intel Xeon).", "r²SCAN single point, 2 runs (68 atoms): 18 s (12 k-points) and 20 s (60 k-points) on 16 vCPUs.", "r²SCAN single point with band energies, 2 runs (68 atoms, 12 k-points): 41 s (bands at 38 k-points) and 82 s (bands at 83 k-points) on 16 vCPUs (Intel Xeon).", "r²SCAN+SOC single point with band energies (68 atoms, 12 k-points, with a search for the band edges over many further k-points): 52 s on 16 vCPUs (Intel Xeon).", "Together these used 83 vCPU-minutes.", "Of these, the runs added for a study of the band edges with spin–orbit coupling (methods run: r²SCAN, r²SCAN+SOC) used 57 vCPU-minutes.", "A calculation may also rest on runs that weren't added for it."]}}